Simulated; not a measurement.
{"formula": "Al5O6(BO3)", "space_group": "Cmc2_1", "property": "band gap under pressure", "method": {"name": "r²SCAN, from cells of slightly less and more volume with the shape and atoms relaxed, at 0 K", "program": "dft", "known_error": "In our tests of r²SCAN on nine mostly stiff crystals without moments, the gap's dE/d ln V was on average 1.0 eV from the measured one and its dE/dP 7 meV per GPa, though a soft crystal's error per GPa can be many times that."}, "notes": ["The remaining notes are on the crystal's structure and ground state.", "The gap in r²SCAN is typically 20 to 30% too narrow, by our tests."], "structure": {"cell": {"a": 5.678, "b": 14.997, "c": 7.698}, "sites": [["Al", "4a", 0, 0.0563, 0.0001], ["Al", "4a", 0, 0.2031, 0.3508], ["Al", "4a", 0, 0.2444, 0], ["Al", "8b", 0.248, 0.116, 0.6844], ["B", "4a", 0, 0.4847, 0.4623], ["O", "4a", 0, 0.0456, 0.6115], ["O", "4a", 0, 0.1478, 0.1473], ["O", "4a", 0, 0.1695, 0.8161], ["O", "4a", 0, 0.3088, 0.2489], ["O", "4a", 0, 0.4536, 0.0911], ["O", "8b", 0.2104, 0.4523, 0.398], ["O", "8b", 0.2428, 0.1903, 0.4843]], "relaxed_in": "r²SCAN", "starting_structure": "a calculated one from the Materials Project"}, "values": {"gap_slope_with_pressure_meV_per_GPa": 25.5, "gap_slope_with_log_volume_eV": -4.39, "least_direct_gap_slope_with_log_volume_eV": -4.19, "hydrostatic_bulk_modulus_GPa": 172}, "measured": ["Measured: bulk modulus 148 GPa (ceramic, 99% dense)."], "ground_state": {"method": "r²SCAN", "program": "dft", "energy_above_hull_meV_per_atom": 0, "band_gap_eV": 5.63, "magnetic_order": "none"}, "notes_on_the_results": {"notes": ["With 2% less and more volume (steps of 0.02 in ln V), and the shape and atoms relaxed, the pressure changes by +3.58 and −3.32 GPa, which is a bulk modulus of 172 GPa. Each 1% of volume changes a by 0.23%, b by 0.45% and c by 0.32%.", "The r²SCAN gap changes by +86 meV when squeezed and by −90 meV when stretched, so dE/d ln V is −4.39 eV and dE/dP is 25.5 meV per GPa.", "The least direct gap changes by +81 meV when squeezed and by −86 meV when stretched, so its dE/d ln V is −4.19 eV and its dE/dP is 24.3 meV per GPa."]}, "run_times": {"this_property": ["r²SCAN relaxation in a fixed cell, 6 runs (30 atoms, 120 k-points): from 12 s (1 step) to 37 s (5 steps) on 16 vCPUs (AMD EPYC), summing to 2.4 min.", "r²SCAN single point with band energies, 3 runs (30 atoms, 36 k-points, bands at 40 k-points): 11 to 13 s each on 16 vCPUs (AMD EPYC), summing to 36 s.", "Together these used 47 vCPU-minutes."]}}